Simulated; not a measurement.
{"formula": "C16H13Br4N", "space_group": "P-1", "property": "Bader charges", "method": {"name": "r²SCAN+rVV10, with Bader's analysis of the density", "program": "our DFT code", "known_error": "In our tests on over 100 crystals, our DFT code's and VASP's mean charges of an element differed by 0.01 e in the median, and by about 0.3 e at most, in perchlorates, where our DFT code's match a calculation with all the electrons."}, "notes": ["Sites are numbered by element in the order of the structure's list, and are given only where an element's atoms differ by 0.05 e or more.", "A Bader charge is not an oxidation state: in a salt it's usually smaller, and in an alloy it also counts how the atoms share the space.", "Our own script averages the atoms' charges, and gives any maximum of the density on a bond between two like atoms of a non-metal or metalloid to those atoms.", "The remaining notes are on the crystal's structure and ground state.", "In a crystal of molecules, the gap in r²SCAN+rVV10 was typically 35 to 45% narrower than by G₀W₀ in our tests."], "values": {"mean_charges_e": {"C": 0.07, "H": 0.03, "N": -1.33, "Br": -0.07}, "charges_of_unlike_sites_e": {"C1": 0.04, "C2": -0.06, "C3": -0.06, "C4": 0.05, "C5": 0.01, "C6": 0.42, "C7": 0.01, "C8": 0.03, "C9": 0.37, "C10": 0.42, "C11": -0.06, "C12": 0.05, "C13": -0.01, "C14": -0.06, "C15": 0.02, "C16": 0.03, "H1": 0.06, "H2": 0.09, "H3": 0.04, "H4": 0.08, "H5": 0.03, "H6": 0.01, "H7": -0.01, "H8": 0.01, "H9": 0.0, "H10": 0.09, "H11": 0.0, "H12": -0.01, "H13": 0.02}, "mean_basin_volumes_Å3": {"C": 9.4, "H": 6.9, "N": 10.6, "Br": 35.5}}, "structure": {"cell": {"a": 8.526, "b": 9.502, "c": 11.202, "alpha": 86.84, "beta": 71.37, "gamma": 67.17}, "sites": [["C", "2i", 0.024, 0.299, 0.3671], ["C", "2i", 0.0411, 0.7557, 0.8164], ["C", "2i", 0.0493, 0.6507, 0.729], ["C", "2i", 0.0388, 0.0875, 0.1904], ["C", "2i", 0.1064, 0.1424, 0.3751], ["C", "2i", 0.1126, 0.0376, 0.2868], ["C", "2i", 0.1969, 0.0522, 0.4582], ["C", "2i", 0.231, 0.0887, 0.5631], ["C", "2i", 0.2328, 0.7509, 0.2457], ["C", "2i", 0.2559, 0.897, 0.4158], ["C", "2i", 0.3253, 0.9714, 0.6234], ["C", "2i", 0.3558, 0.7785, 0.4733], ["C", "2i", 0.3541, 0.28, 0.048], ["C", "2i", 0.3902, 0.8181, 0.5769], ["C", "2i", 0.4195, 0.6829, 0.1474], ["C", "2i", 0.4572, 0.7905, 0.0465], ["H", "2i", 0.0187, 0.381, 0.4333], ["H", "2i", 0.0446, 0.009, 0.1212], ["H", "2i", 0.1277, 0.7787, 0.2019], ["H", "2i", 0.1847, 0.2068, 0.5976], ["H", "2i", 0.2122, 0.6689, 0.3156], ["H", "2i", 0.2522, 0.3087, 1.0012], ["H", "2i", 0.3333, 0.3857, 0.0966], ["H", "2i", 0.3302, 0.2021, 0.1203], ["H", "2i", 0.3584, 0.8216, -0.0033], ["H", "2i", 0.4071, 0.6594, 0.4396], ["H", "2i", 0.4328, 0.5771, 0.1028], ["H", "2i", 0.4393, 0.8975, 0.0918], ["H", "2i", 0.4787, 0.3515, 0.8051], ["N", "2i", 0.2013, 0.8901, 0.3136], ["Br", "2i", 0.1282, 0.687, 0.9532], ["Br", "2i", 0.153, 0.4371, 0.7422], ["Br", "2i", 0.3573, 0.0254, 0.772], ["Br", "2i", 0.4685, 0.3423, 0.3471]], "relaxed_in": "r²SCAN+rVV10", "starting_structure": "a measured one from the Crystallography Open Database"}, "ground_state": {"method": "r²SCAN+rVV10", "program": "our DFT code", "energy_above_hull_meV_per_atom": 194, "magnetic_order": "none"}, "run_times": {"this_property": ["Our DFT code, r²SCAN+rVV10 single point with Bader charges (68 atoms, 60 k-points): 87 s on 16 vCPUs (Intel Xeon)."]}}